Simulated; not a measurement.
{"material": "amorphous Al₀.₉Zn₀.₁O₁.₄₅ on monolayer WS₂", "family": "amorphous insulators on monolayer channels", "design": {"channel": "WS2", "host": "Al", "guest": "Zn", "share": 0.1, "nitrogen": 0}, "what": "one periodic stack of amorphous Al₀.₉Zn₀.₁O₁.₄₅ and monolayer WS₂, with two interfaces", "formula": "Al50W12Zn6H8O85S24", "method": "A stack is periodic, with one perfect trigonal prismatic sheet of 12 formula units between the two faces of a film of the insulator. The film was melted and quenched alone by the learned potential PET-MAD, with every mass set to 25 u, and four hydrogens on each face, which extra anions balance (two H₂O in an oxide). Restraints kept it within 21 Å, the anions apart, and each hydrogen on an anion near its face. That potential, with D3's dispersion, laid the sheet on the film and set the stack's height. Then r²SCAN+rVV10 relaxed its atoms for up to about eight steps at Γ, and r²SCAN at one other k-point lined up the sheet and the film's middle by the potentials at their atoms. The insulator's edges are medians over 6 cells of the glass alone, which PET-MAD quenched and r²SCAN relaxed. They are from PBE0 with 1/ε∞ of exact exchange, in one snapshot of PET-MAD's zero-point and 300 K vibrations. The sheet is cut from the 2H crystal, as r²SCAN+rVV10 relaxes that. Its edges are the free sheet's in HSE06, each moved as spin–orbit coupling moves r²SCAN's. The code is our DFT code, but for the crystal, the spin–orbit shifts and the glass's ε∞, which are VASP's.", "check_against_measurements": {"summary": "This method failed its check, against 20 barriers for holes by photoemission on MoS₂ and WS₂ of one or more layers. A change of insulator was 1.31 eV off (root mean square), where 0.5 was allowed and predicting no change gives 1.28. The values were 1.0 eV off, and the worst, one each of TiO₂ and ZnO, 2.5 eV. Three changes of channel on silica were 0.95 eV off, against 0.57. Six conduction edges by internal photoemission were from 0.4 eV too low to 1.4 eV too high. These figures are from before hydrogen was tethered to the anions in the melt. The channel's gap, which the barrier for electrons subtracts, is unchecked, as are the density, the permittivity and the bonds.", "properties": {}}, "caveats": ["The barriers rest on the dipoles of the film's faces, which the potential and the assumed amount of hydrogen set, and the standard errors leave that out. The potential feels no long-range field, and nothing keeps a film unpolarised. So a stack's barriers are for the film's middle, between faces whose own can differ by 2 eV. An insulator that is grown on a sheet may meet it quite differently, and its screening of the sheet's gap isn't included.", "A stack has a gap if r²SCAN gives it over 0.3 eV at its one k-point. The others are averaged in, and the mean is unsound if they are the majority.", "By our own rule, a cell is partly crystallised if its cations' strongest Bragg peak is over half a perfect crystal's. Glassy ones have 0.15 to 0.4 of it, and some lie between.", "The hybrid's gaps of these glasses can miss those of real films by about 2 eV either way. Silica's is 9.9 eV against a measured 8.9 (Afanas'ev and Stesmans, 2000).", "The quick quench leaves defects in some films, such as molecules of water, or silicon with under four anions."], "against_photoemission": "This very pair wasn't compared. In the check's Al₂O₃ on monolayer WS₂, the barrier for holes is 0.32 eV above one group's measured value. This design may miss by another amount.", "this_stack": {"electron_barrier_ev": 1.612, "hole_barrier_ev": 3.118, "r2scan_gap_at_one_k_point_ev": 2.462}, "mean_of_all_stacks": {"electron_barrier_ev": 1.627, "hole_barrier_ev": 3.103, "percent_with_a_gap": 100.0}, "partly_crystallised": false, "strongest_bragg_peak_of_the_cations": 0.251, "closest_pair_across_without_hydrogen": {"atoms": "S–O", "angstrom": 2.95}, "hydrogens_on_no_anion": 0, "quench_ps": 15.0, "structure_from_learned_potential": {"lattice_angstrom": [[10.97, 0.0, 0.0], [-5.485, 9.5, 0.0], [0.0, 0.0, 27.177]], "sites_fractional": [["W", 0.178, 0.6635, 0.0538], ["S", 0.8458, 0.3308, 0.9977], ["S", 0.8452, 0.3302, 0.1121], ["W", 0.3445, 0.997, 0.0547], ["S", 0.0106, 0.6632, 0.9969], ["S", 0.0123, 0.6633, 0.1118], ["W", 0.1778, 0.1628, 0.0544], ["S", 0.8446, 0.8297, 0.9969], ["S", 0.844, 0.83, 0.1119], ["W", 0.345, 0.4964, 0.0536], ["S", 0.0107, 0.1633, 0.9968], ["S", 0.0108, 0.1636, 0.1116], ["W", 0.5115, 0.8294, 0.0539], ["S", 0.1775, 0.4964, 0.9963], ["S", 0.1793, 0.4978, 0.1104], ["W", 0.5109, 0.3292, 0.0545], ["S", 0.1777, 0.9962, 0.9972], ["S", 0.178, 0.9971, 0.1123], ["W", 0.6779, 0.663, 0.0543], ["S", 0.3449, 0.329, 0.9966], ["S", 0.3444, 0.3306, 0.1116], ["W", 0.8444, 0.9959, 0.0542], ["S", 0.5121, 0.6632, 0.9964], ["S", 0.5101, 0.6622, 0.1115], ["W", 0.6782, 0.1636, 0.0545], ["S", 0.345, 0.831, 0.9967], ["S", 0.3449, 0.829, 0.111], ["W", 0.845, 0.4966, 0.0547], ["S", 0.5108, 0.1628, 0.9974], ["S", 0.5124, 0.1638, 0.112], ["W", 0.0111, 0.8299, 0.0547], ["S", 0.6782, 0.4954, 0.9971], ["S", 0.6776, 0.4963, 0.1119], ["W", 0.0116, 0.3302, 0.0543], ["S", 0.6782, 0.9977, 0.9969], ["S", 0.6779, 0.9961, 0.1111], ["O", 0.8029, 0.1912, 0.6916], ["Al", 0.4222, 0.2873, 0.2616], ["Al", 0.4305, 0.7922, 0.5724], ["O", 0.7945, 0.043, 0.8839], ["Al", 0.7655, 0.8745, 0.5359], ["Al", 0.3556, 0.5161, 0.6005], ["Al", 0.3644, 0.565, 0.7997], ["O", 0.1679, 0.6343, 0.488], ["Al", 0.8706, 0.3825, 0.6889], ["O", 0.1943, 0.7381, 0.3939], ["O", 0.4739, 0.5024, 0.3377], ["O", 0.4624, 0.7012, 0.6249], ["O", 0.5874, 0.599, 0.4282], ["O", 0.9381, 0.2837, 0.2822], ["O", 0.1399, 0.6246, 0.2995], ["Al", 0.1402, 0.9813, 0.6196], ["O", 0.3958, 0.2045, 0.3217], ["Al", 0.5795, 0.2607, 0.3366], ["O", 0.6656, 0.0625, 0.2235], ["O", 0.6967, 0.4378, 0.3618], ["O", 0.1015, 0.8545, 0.476], ["O", 0.1736, 0.4199, 0.3224], ["Al", 0.9262, 0.2167, 0.7404], ["O", 0.212, 0.1585, 0.5069], ["Al", 0.0204, 0.2202, 0.3284], ["O", 0.7369, 0.3942, 0.7231], ["Zn", 0.1467, 0.9839, 0.7132], ["O", 0.5352, 0.2208, 0.6519], ["O", 0.5445, 0.4502, 0.6841], ["Al", 0.8051, 0.0539, 0.8215], ["O", 0.4055, 0.6697, 0.2828], ["O", 0.4084, 0.1517, 0.2226], ["O", 0.2566, 0.9599, 0.6615], ["O", 0.4411, 0.4169, 0.5845], ["Al", 0.582, 0.9578, 0.4785], ["Al", 0.3535, 0.4968, 0.2922], ["O", 0.9664, 0.625, 0.5574], ["O", 0.7164, 0.4421, 0.5821], ["Al", 0.6444, 0.5305, 0.3178], ["O", 0.546, 0.0856, 0.5019], ["O", 0.4556, 0.6579, 0.7428], ["O", 0.9388, 0.1985, 0.3858], ["Al", 0.7989, 0.354, 0.7805], ["Al", 0.1339, 0.2555, 0.6495], ["Al", 0.0446, 0.9771, 0.5036], ["O", 0.4651, 0.1109, 0.7331], ["O", 0.2642, 0.4323, 0.6555], ["Zn", 0.6275, 0.2209, 0.4502], ["O", 0.4591, 0.1165, 0.8372], ["O", 0.9573, 0.3939, 0.748], ["Al", 0.1232, 0.7611, 0.5271], ["O", 0.2726, 0.392, 0.777], ["Al", 0.0802, 0.4549, 0.272], ["Al", 0.7664, 0.1354, 0.2771], ["O", 0.7157, 0.6173, 0.7674], ["O", 0.4888, 0.3327, 0.7713], ["O", 0.0015, 0.9358, 0.6639], ["O", 0.5317, 0.5985, 0.8225], ["Al", 0.9723, 0.2228, 0.5588], ["Zn", 0.5863, 0.0176, 0.757], ["Al", 0.1614, 0.5685, 0.3609], ["O", 0.4398, 0.8757, 0.4345], ["O", 0.7539, 0.7058, 0.3057], ["O", 0.0325, 0.0611, 0.4438], ["Al", 0.8305, 0.6307, 0.59], ["Al", 0.6296, 0.7262, 0.7709], ["O", 0.3905, 0.9081, 0.3214], ["Al", 0.8476, 0.5011, 0.3998], ["O", 0.8218, 0.0236, 0.3024], ["Zn", 0.3862, 0.4738, 0.7102], ["Al", 0.8742, 0.0407, 0.4191], ["O", 0.7825, 0.2089, 0.581], ["O", 0.6423, 0.1713, 0.3012], ["O", 0.3332, 0.3743, 0.2485], ["Al", 0.87, 0.4092, 0.5766], ["O", 0.6002, 0.3945, 0.276], ["O", 0.228, 0.9852, 0.3879], ["Al", 0.5951, 0.2608, 0.8668], ["O", 0.0926, 0.9088, 0.5617], ["O", 0.3109, 0.8519, 0.5444], ["Al", 0.1755, 0.2338, 0.4554], ["O", 0.213, 0.0958, 0.7713], ["Al", 0.5673, 0.8108, 0.6725], ["Al", 0.7904, 0.8657, 0.3248], ["O", 0.2666, 0.6188, 0.8317], ["Al", 0.8209, 0.8331, 0.647], ["O", 0.4188, 0.1844, 0.5648], ["Al", 0.4236, 0.5001, 0.3996], ["Zn", 0.9539, 0.3389, 0.4352], ["O", 0.4888, 0.9742, 0.6062], ["Al", 0.541, 0.3321, 0.6017], ["O", 0.6903, 0.2292, 0.9085], ["O", 0.748, 0.0437, 0.4555], ["O", 0.73, 0.9367, 0.6392], ["O", 0.0738, 0.2109, 0.7119], ["O", 0.5379, 0.389, 0.8747], ["O", 0.5097, 0.9216, 0.6977], ["O", 0.3072, 0.3026, 0.4085], ["O", 0.3085, 0.5817, 0.4024], ["O", 0.9879, 0.4778, 0.3808], ["O", 0.3306, 0.8563, 0.2283], ["O", 0.8017, 0.3834, 0.4499], ["O", 0.131, 0.3639, 0.4669], ["O", 0.5884, 0.8564, 0.5305], ["O", 0.6871, 0.7538, 0.6987], ["O", 0.7191, 0.4004, 0.8249], ["O", 0.1502, 0.4819, 0.2145], ["O", 0.8299, 0.6605, 0.6553], ["O", 0.3223, 0.6055, 0.552], ["Al", 0.1497, 0.2171, 0.7705], ["O", 0.7824, 0.7675, 0.5835], ["Al", 0.5493, 0.3005, 0.7107], ["O", 0.7547, 0.1713, 0.7891], ["O", 0.1811, 0.3398, 0.5618], ["Al", 0.2543, 0.1509, 0.3628], ["Zn", 0.4827, 0.0401, 0.257], ["Al", 0.7907, 0.1173, 0.6321], ["Al", 0.7078, 0.5939, 0.7026], ["Al", 0.093, 0.818, 0.4134], ["Al", 0.2907, 0.7066, 0.4401], ["O", 0.1085, 0.1276, 0.3312], ["O", 0.9867, 0.3865, 0.5371], ["Al", 0.4369, 0.0378, 0.5531], ["Al", 0.6007, 0.4787, 0.8125], ["Al", 0.289, 0.2501, 0.5618], ["Al", 0.3873, 0.9629, 0.3817], ["Al", 0.7645, 0.7278, 0.4303], ["Al", 0.3164, 0.7602, 0.2822], ["O", 0.6894, 0.9039, 0.7875], ["O", 0.9405, 0.4592, 0.6359], ["Al", 0.1653, 0.4815, 0.5189], ["O", 0.5226, 0.1443, 0.3912], ["O", 0.9025, 0.6865, 0.4083], ["O", 0.9247, 0.0458, 0.5382], ["O", 0.7993, 0.8732, 0.3888], ["Al", 0.3933, 0.1497, 0.7857], ["O", 0.9726, 0.189, 0.6228], ["O", 0.211, 0.1654, 0.6204], ["O", 0.8298, 0.8196, 0.4862], ["Al", 0.4447, 0.0261, 0.665], ["O", 0.9758, 0.1496, 0.7946], ["H", 0.1972, 0.4299, 0.2065], ["H", 0.3262, 0.0923, 0.2034], ["H", 0.6739, 0.0036, 0.1992], ["H", 0.3392, 0.825, 0.196], ["H", 0.4701, 0.3929, 0.896], ["H", 0.7055, 0.1499, 0.9057], ["H", 0.3054, 0.6851, 0.8581], ["H", 0.8743, 0.0876, 0.9055]]}, "structure_after_r2scan": {"lattice_angstrom": [[10.97, 0.0, 0.0], [-5.485, 9.5, 0.0], [0.0, 0.0, 27.177]], "sites_fractional": [["W", 0.1938, 0.6053, 0.0554], ["S", 0.8619, 0.2722, 0.9982], ["S", 0.8618, 0.2726, 0.1136], ["W", 0.3611, 0.9391, 0.056], ["S", 0.0274, 0.6056, 0.9977], ["S", 0.028, 0.6057, 0.1134], ["W", 0.1947, 0.1059, 0.0553], ["S", 0.8613, 0.7724, 0.9979], ["S", 0.8611, 0.7721, 0.1135], ["W", 0.3622, 0.4393, 0.0547], ["S", 0.0273, 0.1054, 0.9977], ["S", 0.0283, 0.1057, 0.1133], ["W", 0.5279, 0.7718, 0.0555], ["S", 0.1942, 0.4389, 0.9974], ["S", 0.1963, 0.4387, 0.1121], ["W", 0.5281, 0.2719, 0.0555], ["S", 0.1947, 0.9387, 0.998], ["S", 0.1942, 0.9397, 0.1134], ["W", 0.6946, 0.6056, 0.0556], ["S", 0.3618, 0.2719, 0.9973], ["S", 0.3615, 0.2733, 0.1128], ["W", 0.8613, 0.9389, 0.0557], ["S", 0.5291, 0.6065, 0.9973], ["S", 0.5274, 0.6049, 0.1132], ["W", 0.6945, 0.1059, 0.0558], ["S", 0.3612, 0.7727, 0.9979], ["S", 0.3608, 0.7711, 0.1131], ["W", 0.8614, 0.439, 0.0556], ["S", 0.5266, 0.1039, 0.9983], ["S", 0.5281, 0.106, 0.1136], ["W", 0.0276, 0.7721, 0.0557], ["S", 0.695, 0.4392, 0.9979], ["S", 0.6944, 0.4386, 0.1134], ["W", 0.028, 0.2721, 0.0556], ["S", 0.6943, 0.939, 0.9981], ["S", 0.6943, 0.9385, 0.1133], ["O", 0.8022, 0.2058, 0.6913], ["Al", 0.4179, 0.2992, 0.2611], ["Al", 0.426, 0.8058, 0.5704], ["O", 0.7901, 0.0596, 0.8842], ["Al", 0.7629, 0.8913, 0.5353], ["Al", 0.3521, 0.53, 0.5992], ["Al", 0.3561, 0.5654, 0.8061], ["O", 0.1634, 0.6499, 0.4873], ["Al", 0.8654, 0.3968, 0.6893], ["O", 0.1885, 0.7518, 0.3933], ["O", 0.4695, 0.5169, 0.3367], ["O", 0.4583, 0.7175, 0.6231], ["O", 0.5834, 0.6143, 0.4277], ["O", 0.9386, 0.2952, 0.281], ["O", 0.1374, 0.6415, 0.2988], ["Al", 0.1363, 0.9957, 0.6189], ["O", 0.3936, 0.2182, 0.3214], ["Al", 0.5776, 0.2735, 0.3353], ["O", 0.667, 0.0774, 0.2209], ["O", 0.6919, 0.4506, 0.3614], ["O", 0.0979, 0.8701, 0.475], ["O", 0.1715, 0.438, 0.321], ["Al", 0.9244, 0.2315, 0.7402], ["O", 0.2084, 0.1739, 0.5061], ["Al", 0.0273, 0.2447, 0.3281], ["O", 0.7299, 0.403, 0.7237], ["Zn", 0.1434, 0.9934, 0.7126], ["O", 0.5308, 0.2367, 0.6517], ["O", 0.5337, 0.4631, 0.6856], ["Al", 0.7974, 0.0663, 0.8216], ["O", 0.4001, 0.6825, 0.2797], ["O", 0.4043, 0.1623, 0.2224], ["O", 0.2531, 0.9745, 0.6603], ["O", 0.4383, 0.4312, 0.5839], ["Al", 0.5787, 0.9727, 0.4768], ["Al", 0.3507, 0.5114, 0.2905], ["O", 0.9635, 0.6418, 0.5577], ["O", 0.7131, 0.4583, 0.5817], ["Al", 0.6394, 0.5419, 0.3172], ["O", 0.5427, 0.0996, 0.5008], ["O", 0.4389, 0.6625, 0.7495], ["O", 0.9379, 0.2151, 0.3842], ["Al", 0.7933, 0.366, 0.7807], ["Al", 0.1321, 0.2711, 0.6494], ["Al", 0.0403, 0.9921, 0.5025], ["O", 0.4597, 0.1237, 0.7326], ["O", 0.2617, 0.4484, 0.655], ["Zn", 0.6279, 0.235, 0.449], ["O", 0.4626, 0.1318, 0.8369], ["O", 0.9528, 0.4073, 0.7484], ["Al", 0.1188, 0.7777, 0.5266], ["O", 0.2647, 0.3961, 0.7803], ["Al", 0.0738, 0.4716, 0.2707], ["Al", 0.7654, 0.1478, 0.2758], ["O", 0.7051, 0.6323, 0.7667], ["O", 0.4852, 0.3444, 0.7721], ["O", 0.9977, 0.9497, 0.6635], ["O", 0.5285, 0.6084, 0.8263], ["Al", 0.9748, 0.2413, 0.5581], ["Zn", 0.5813, 0.0309, 0.7567], ["Al", 0.1576, 0.5858, 0.3599], ["O", 0.4352, 0.8903, 0.4334], ["O", 0.7497, 0.7164, 0.3052], ["O", 0.0284, 0.0766, 0.4427], ["Al", 0.8261, 0.646, 0.59], ["Al", 0.6149, 0.7361, 0.7738], ["O", 0.3883, 0.922, 0.3205], ["Al", 0.844, 0.5159, 0.3989], ["O", 0.8064, 0.0265, 0.3003], ["Zn", 0.3743, 0.4894, 0.7122], ["Al", 0.8709, 0.0564, 0.4171], ["O", 0.7779, 0.2277, 0.5812], ["O", 0.6431, 0.1873, 0.2996], ["O", 0.3283, 0.3857, 0.2483], ["Al", 0.8674, 0.4258, 0.5768], ["O", 0.5961, 0.4068, 0.2753], ["O", 0.2261, 0.0005, 0.3872], ["Al", 0.5956, 0.2767, 0.8676], ["O", 0.0888, 0.9252, 0.5607], ["O", 0.3068, 0.8669, 0.5437], ["Al", 0.1716, 0.2488, 0.4545], ["O", 0.2084, 0.1036, 0.771], ["Al", 0.5681, 0.8352, 0.6678], ["Al", 0.7813, 0.8745, 0.3242], ["O", 0.2558, 0.6038, 0.8437], ["Al", 0.8168, 0.8479, 0.6465], ["O", 0.4154, 0.1981, 0.5642], ["Al", 0.4197, 0.5156, 0.3986], ["Zn", 0.9518, 0.3549, 0.4337], ["O", 0.4864, 0.9891, 0.6054], ["Al", 0.5375, 0.3458, 0.6007], ["O", 0.6935, 0.2512, 0.9103], ["O", 0.7436, 0.0599, 0.4528], ["O", 0.731, 0.9559, 0.6366], ["O", 0.0733, 0.2264, 0.7119], ["O", 0.5332, 0.3997, 0.875], ["O", 0.5082, 0.9381, 0.6965], ["O", 0.3036, 0.318, 0.4076], ["O", 0.3043, 0.5968, 0.4012], ["O", 0.9831, 0.4917, 0.3787], ["O", 0.3315, 0.8712, 0.2264], ["O", 0.8009, 0.3997, 0.4495], ["O", 0.1264, 0.3782, 0.4666], ["O", 0.5855, 0.8716, 0.529], ["O", 0.674, 0.7695, 0.6973], ["O", 0.7181, 0.4171, 0.8252], ["O", 0.1343, 0.5062, 0.2119], ["O", 0.8191, 0.6749, 0.6555], ["O", 0.3209, 0.6199, 0.55], ["Al", 0.1426, 0.2228, 0.7711], ["O", 0.7793, 0.7835, 0.5828], ["Al", 0.5436, 0.315, 0.7109], ["O", 0.7496, 0.1844, 0.7894], ["O", 0.1804, 0.3561, 0.5613], ["Al", 0.2521, 0.1659, 0.3621], ["Zn", 0.4854, 0.0548, 0.2548], ["Al", 0.7905, 0.1368, 0.6311], ["Al", 0.6941, 0.6116, 0.702], ["Al", 0.0893, 0.8336, 0.4124], ["Al", 0.2861, 0.7214, 0.4392], ["O", 0.1079, 0.1457, 0.3302], ["O", 0.9862, 0.4041, 0.5381], ["Al", 0.435, 0.0526, 0.5522], ["Al", 0.5975, 0.4913, 0.813], ["Al", 0.2863, 0.2645, 0.5611], ["Al", 0.3855, 0.9784, 0.3806], ["Al", 0.7611, 0.743, 0.4299], ["Al", 0.3137, 0.7757, 0.281], ["O", 0.6781, 0.9151, 0.789], ["O", 0.9348, 0.476, 0.6366], ["Al", 0.1624, 0.4984, 0.5177], ["O", 0.5226, 0.1579, 0.39], ["O", 0.8987, 0.7014, 0.4078], ["O", 0.9219, 0.0633, 0.5372], ["O", 0.7963, 0.8871, 0.388], ["Al", 0.3905, 0.1617, 0.7862], ["O", 0.9721, 0.208, 0.622], ["O", 0.2073, 0.1801, 0.6198], ["O", 0.8276, 0.8365, 0.4856], ["Al", 0.4417, 0.0419, 0.6641], ["O", 0.9671, 0.1563, 0.7935], ["H", 0.1698, 0.4487, 0.1985], ["H", 0.3166, 0.0946, 0.2076], ["H", 0.6697, 0.0041, 0.2024], ["H", 0.3426, 0.8334, 0.1958], ["H", 0.47, 0.4081, 0.8972], ["H", 0.7094, 0.1721, 0.908], ["H", 0.2927, 0.6684, 0.8706], ["H", 0.8711, 0.1008, 0.9053]]}, "definitions": "The barrier for holes is the channel's valence edge less the insulator's, and that for electrons is the insulator's conduction edge less the channel's. By our own rule, the glass's valence edge passes over one filled level for every 20 anions, which in oxides usually puts it 0.2 to 0.7 eV under the highest, and with nitrogen can put it further. Its conduction edge passes over up to as many empty levels that are spread over fewer than ten atoms.", "run_times": ["r²SCAN and HSE06 on the channel in our DFT code, 2 runs (3 to 12 atoms): 22 to 28 s each on 16 vCPUs (AMD EPYC, Intel Xeon).", "melt, quench and vibrations of the glass with PET-MAD, 6 runs (125 atoms): 2,875 to 2,987 s each on 4 vCPUs (AMD EPYC).", "r²SCAN relaxation of the glass in our DFT code, 6 runs (125 atoms): 141 to 419 s each on 16 vCPUs (AMD EPYC, Intel Xeon).", "levels of the glass in our DFT code, once with HSE06 and twice with dielectric-dependent PBE0, 6 runs (125 atoms): 167 to 326 s each on 16 vCPUs (AMD EPYC, Intel Xeon).", "melt and quench of the film with PET-MAD, 16 runs (149 atoms): 845 to 3,243 s each on 4 vCPUs (AMD EPYC, Intel Xeon).", "relaxation of the sheet on the film with PET-MAD and D3, 16 runs (185 atoms): 452 to 925 s each on 4 vCPUs (AMD EPYC).", "r²SCAN+rVV10 relaxation of the stack in our DFT code, 16 runs (185 atoms): 41 to 260 s each on 16 vCPUs (AMD EPYC, Intel Xeon)."]}